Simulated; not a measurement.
{"series": "Binding of C₂H₇NO, to give Fe(III) with n × ethanolamine, at a net charge of +3", "what_changes": "the number of ligands, n", "about": "These values are gathered from the members' own records, and the series may have further members that aren't given here. A pair of members is compared in the methods that have both. The methods disagree on it if two put it in opposite orders, each by more than any stated margin, and it's otherwise too close to tell if one is within that margin. Signs are counted likewise. A percentage is null where the mean size is within the margin. Agreement between methods doesn't show that they're right.", "quantities": [{"quantity": "log₁₀ K of binding, with 12 outer waters", "methods_and_checks": ["Single points in def2-TZVPD and SMD water, with any CCSD(T) in a local approximation (DLPNO) and near its basis limit, on B3LYP-D4's structures and vibrations of the lowest forms that a learned potential proposed, at 25 °C. Any CCSD(T) has ωB97M-V's outer waters. All methods share their arrangements, which scatter by about 6 kJ/mol a solute, so small differences between members may be chance. Against 553 binding constants that were measured, or follow from measured constants, ωB97M-V's values with 12 outer waters were 2.5 powers of ten off on average (50% of their mean size), with a mean error of +1.8. The other methods' average misses were: PBE0-D3(BJ) 3.3, r²SCAN-D4 2.9, CCSD(T) 2.5 (on 131). Between like-charged cases that differ only in the ion or the ligand, the 2741 changes were off by 67% of their measured mean size, and 92% of the 1754 of a power of ten or more had the right sign. Within one oxidation state, the 2708 changes were off by 67% of their measured mean size, and 92% of the 1736 of a power of ten or more had the right sign. The check of ωB97M-V, whose marks were 2 powers of ten, 50% and 85%, was missed."], "members": [{"member": "n = 1", "note": "[Fe(H₂O)₆]³⁺ + C₂H₇NO ⇌ [Fe(C₂H₇NO)(H₂O)₅]³⁺ + H₂O.", "ωB97M-V": 5.6, "PBE0-D3(BJ)": 5.7, "r²SCAN-D4": 6.2}, {"member": "n = 2", "note": "[Fe(C₂H₇NO)(H₂O)₅]³⁺ + C₂H₇NO ⇌ [Fe(C₂H₈NO)₂(OH)₂(H₂O)₂]³⁺ + H₂O.", "ωB97M-V": 6.0, "PBE0-D3(BJ)": 5.4, "r²SCAN-D4": 5.1}], "agreement": {"margin": 0.5, "all methods": {"on_each_member's_sign": {"agree": 2, "disagree": 0}, "on_each_pair's_order": {"agree": 0, "disagree": 0, "too_close_to_tell": 1}}, "PBE0-D3(BJ) against ωB97M-V": {"on_each_member's_sign": {"agree": 2, "disagree": 0}, "on_each_pair's_order": {"agree": 0, "disagree": 0, "too_close_to_tell": 1}, "mean_difference": -0.25, "mean_absolute_difference_as_percent_of_the_mean_size": 6.0, "mean_absolute_difference_in_changes_between_members_as_percent_of_their_mean_size": null}, "r²SCAN-D4 against ωB97M-V": {"on_each_member's_sign": {"agree": 2, "disagree": 0}, "on_each_pair's_order": {"agree": 0, "disagree": 0, "too_close_to_tell": 1}, "mean_difference": -0.15, "mean_absolute_difference_as_percent_of_the_mean_size": 12.9, "mean_absolute_difference_in_changes_between_members_as_percent_of_their_mean_size": null}}}, {"quantity": "log₁₀ K of binding, with no outer waters", "methods_and_checks": ["Single points in def2-TZVPD and SMD water, with any CCSD(T) in a local approximation (DLPNO) and near its basis limit, on B3LYP-D4's structures and vibrations of the lowest forms that a learned potential proposed, at 25 °C. Each species' form was chosen by ωB97M-V, allowing for outer waters, and so needn't be its lowest without them, or in another method. Against 553 binding constants that were measured, or follow from measured constants, ωB97M-V's values with no outer waters were 9.3 powers of ten off on average (185% of their mean size), with a mean error of +9.3. The other methods' average misses were: PBE0-D3(BJ) 10.0, r²SCAN-D4 10.1, LC-ωPBE-D3(BJ) 10.4, CCSD(T) 9.1 (on 188). Between like-charged cases that differ only in the ion or the ligand, the 2741 changes were off by 121% of their measured mean size, and 93% of the 1754 of a power of ten or more had the right sign. Within one oxidation state, the 2708 changes were off by 120% of their measured mean size, and 93% of the 1736 of a power of ten or more had the right sign. The check of ωB97M-V, whose marks were 2 powers of ten, 50% and 85%, was missed."], "members": [{"member": "n = 1", "note": "[Fe(H₂O)₆]³⁺ + C₂H₇NO ⇌ [Fe(C₂H₇NO)(H₂O)₅]³⁺ + H₂O.", "ωB97M-V": 12.8, "PBE0-D3(BJ)": 14.6, "r²SCAN-D4": 16.3, "LC-ωPBE-D3(BJ)": 14.8}, {"member": "n = 2", "note": "[Fe(C₂H₇NO)(H₂O)₅]³⁺ + C₂H₇NO ⇌ [Fe(C₂H₈NO)₂(OH)₂(H₂O)₂]³⁺ + H₂O.", "ωB97M-V": 8.6, "PBE0-D3(BJ)": 9.1, "r²SCAN-D4": 8.4, "LC-ωPBE-D3(BJ)": 9.4}], "agreement": {"margin": 0.5, "all methods": {"on_each_member's_sign": {"agree": 2, "disagree": 0}, "on_each_pair's_order": {"agree": 1, "disagree": 0}}, "PBE0-D3(BJ) against ωB97M-V": {"on_each_member's_sign": {"agree": 2, "disagree": 0}, "on_each_pair's_order": {"agree": 1, "disagree": 0}, "mean_difference": 1.15, "mean_absolute_difference_as_percent_of_the_mean_size": 10.7, "mean_absolute_difference_in_changes_between_members_as_percent_of_their_mean_size": 31.0}, "r²SCAN-D4 against ωB97M-V": {"on_each_member's_sign": {"agree": 2, "disagree": 0}, "on_each_pair's_order": {"agree": 1, "disagree": 0}, "mean_difference": 1.65, "mean_absolute_difference_as_percent_of_the_mean_size": 17.3, "mean_absolute_difference_in_changes_between_members_as_percent_of_their_mean_size": 88.1}, "LC-ωPBE-D3(BJ) against ωB97M-V": {"on_each_member's_sign": {"agree": 2, "disagree": 0}, "on_each_pair's_order": {"agree": 1, "disagree": 0}, "mean_difference": 1.4, "mean_absolute_difference_as_percent_of_the_mean_size": 13.1, "mean_absolute_difference_in_changes_between_members_as_percent_of_their_mean_size": 28.6}}}, {"quantity": "the product's shortest bond from the centre to that ligand, in Å", "methods_and_checks": ["B3LYP-D4 in C-PCM water, with no outer waters. Each species' form was chosen by ωB97M-V, allowing for outer waters, and so needn't be its lowest without them, or in another method."], "members": [{"member": "n = 1", "note": "In [Fe(C₂H₇NO)(H₂O)₅]³⁺.", "B3LYP-D4": 1.795}, {"member": "n = 2", "note": "In [Fe(C₂H₈NO)₂(OH)₂(H₂O)₂]³⁺.", "B3LYP-D4": 2.106}]}]}